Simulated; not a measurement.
{"material": "amorphous Fe₈₄P₁₆", "nominal_atomic_percent": {"Fe": 84.0, "P": 16.0}, "how_its_cells_were_made": "The learned potential PET-OMat-S 1.0 cooled 4 melts of about 100 atoms (starting temperature 1500 to 1700 K) at 17 to 19 K/ps, with its pressure corrected to DFT's, to 45% of their starting temperature, and then to 300 K in a few ps. VASP, in r²SCAN at one k-point, with collinear spin from a ferromagnetic start, then relaxed each glass's atoms and volume at 0 K. So fast a quench leaves more disorder than a real glass has, and the composition may really crystallise or unmix.", "cell": "Number 4 of 4. One cell's values scatter about the glass's.", "atoms_in_the_cell": {"Fe": 84, "P": 16}, "structure": {"method": "A learned potential's quench, relaxed in r²SCAN by VASP.", "cubic_cell_side_angstrom": 10.607, "positions_angstrom": {"Fe": [[1.62, 0.16, 4.18], [2.96, 8.65, 4.38], [7.7, 6.96, 8.09], [2.28, 8.33, 8.47], [6.23, 2.02, 0.18], [8.97, 9.84, 1.98], [4.82, 2.03, 2.13], [5.65, 6.0, 6.72], [6.24, 8.76, 9.63], [3.49, 5.18, 5.5], [6.66, 0.47, 8.23], [0.51, 4.48, 0.24], [4.29, 8.19, 2.23], [2.77, 4.15, 1.56], [4.98, 7.13, 4.69], [9.1, 2.84, 0.3], [4.6, 3.91, 10.42], [10.17, 3.43, 8.6], [1.33, 4.1, 6.51], [3.8, 8.95, 10.38], [4.05, 3.54, 3.75], [0.92, 8.28, 6.28], [4.86, 2.24, 8.64], [2.79, 2.18, 5.2], [9.72, 6.95, 4.53], [5.5, 4.42, 1.99], [0.32, 10.06, 8.1], [3.63, 5.91, 3.06], [2.35, 1.97, 2.8], [6.78, 6.43, 0.11], [0.44, 0.54, 1.88], [2.78, 0.51, 8.7], [8.31, 2.66, 4.6], [10.51, 3.41, 2.45], [8.38, 9.43, 8.41], [6.94, 0.06, 5.46], [7.54, 10.59, 0.11], [3.2, 1.24, 0.44], [0.19, 8.48, 1.29], [4.45, 6.42, 0.68], [6.81, 8.69, 1.63], [7.82, 4.59, 6.8], [0.23, 8.88, 3.72], [2.01, 7.16, 0.43], [10.06, 4.67, 4.77], [6.12, 4.89, 8.76], [0.64, 1.28, 9.78], [0.84, 1.71, 7.26], [9.94, 6.1, 6.87], [8.72, 5.11, 1.32], [3.58, 4.87, 7.97], [4.68, 1.1, 6.46], [6.97, 0.59, 2.87], [4.78, 7.01, 8.83], [6.31, 6.61, 2.71], [9.23, 0.13, 4.32], [9.0, 1.02, 6.7], [10.24, 7.77, 8.74], [1.52, 9.71, 10.35], [9.04, 8.74, 6.23], [5.15, 3.62, 6.49], [6.01, 4.82, 4.46], [5.93, 2.23, 4.42], [7.54, 6.71, 5.37], [0.91, 5.63, 8.85], [0.24, 2.13, 4.61], [9.0, 1.16, 9.07], [7.49, 2.94, 8.71], [5.91, 9.13, 3.82], [4.24, 0.39, 3.91], [5.11, 10.37, 1.42], [1.71, 4.17, 3.93], [0.45, 5.9, 2.48], [1.48, 6.47, 4.74], [8.78, 5.22, 9.39], [8.82, 7.26, 2.27], [8.5, 8.04, 10.52], [3.65, 7.6, 6.62], [7.46, 3.04, 2.3], [2.5, 9.85, 1.99], [2.12, 3.18, 9.33], [4.49, 9.59, 7.99], [2.56, 10.22, 6.4], [6.36, 8.45, 6.85]], "P": [[3.05, 2.62, 7.35], [6.86, 2.13, 6.59], [9.77, 3.24, 6.43], [8.14, 8.79, 3.94], [9.1, 1.56, 2.61], [7.05, 4.1, 0.14], [1.96, 7.63, 2.67], [10.23, 6.52, 0.21], [4.68, 9.48, 5.66], [2.82, 5.3, 10.06], [9.83, 9.99, 10.32], [5.02, 0.28, 9.84], [1.27, 2.49, 0.87], [1.87, 6.29, 6.98], [0.2, 10.42, 5.87], [8.19, 5.11, 3.54]]}}, "density": {"method": "The volume that VASP's r²SCAN gave after the learned potential's quench.", "known_error": "Against 31 measured amorphous metals it was 3% high on average, and its root-mean-square error in a change was 9%.", "g_per_cm3": 7.22}}